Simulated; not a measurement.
{"formula": "Pb", "space_group": "Fm-3m", "property": "phonon-limited electrical resistivity", "method": {"name": "Harmonic phonons and their coupling to the electrons by linear response in r²SCAN, without spin–orbit coupling, and then the Boltzmann equation, whose result our own script scales to the converged plasma energy", "program": "dft", "known_error": "In our tests it gave 0.8 to 1.4 times the measured resistivities of 15 elements, and over twice that of Cd."}, "notes": ["The mesh of phonons stands for a supercell 14 Å wide. The electrons' smearing of 0.4 eV, with which the phonons were calculated, can hide a weak charge-density wave. For the sums over the Fermi surface, the phonons and their coupling were interpolated onto a much denser mesh.", "The wire is a square one along an edge of the cubic cell, whose walls scatter every electron diffusely. Wires in other directions may differ: in our two tests on cubic metals, they gave up to 7% more in NiAl, and about twice as much in ReO₃.", "The mean free path isn't scaled to the converged plasma energy, and its convergence with the mesh for the Fermi surface wasn't checked. With an eighth of the points on the mesh for the Fermi surface, the resistivity comes out within 1%, and the wire's differs by under 1%. The full mesh's density of states is within 3% of the converged one. The phonons' own mesh wasn't refined.", "In our tests on 20 superconductors, λ in r²SCAN was typically 1.5 times the value inferred from experiment."], "structure": {"cell": {"a": 4.996}, "sites": [["Pb", "4a", 0, 0, 0]], "relaxed_in": "r²SCAN", "starting_structure": "a measured one from the Crystallography Open Database"}, "values": {"resistivity_300K_microohm_cm": 18, "resistivity_rise_300K_percent_per_K": 0.34, "resistivity_77K_microohm_cm": 4.5, "resistivity_of_8nm_wire_along_best_of_three_axes_300K_microohm_cm": 31, "current_weighted_mean_free_path_300K_nm": 5.1, "drude_lifetime_300K_fs": 3.0, "electronic_thermal_conductivity_by_wiedemann_franz_300K_W_per_m_K": 40, "plasma_energy_eV": 9.4, "root_mean_square_fermi_speed_1e6_m_per_s": 1.46, "states_of_both_spins_at_fermi_level_per_eV_per_atom": 0.49, "electron_phonon_coupling_lambda": 1.63, "transport_electron_phonon_coupling": 1.47, "phonon_energy_below_which_half_of_the_transport_coupling_lies_meV": 4.6, "phonon_energy_below_which_half_of_the_resistivity_at_77K_lies_meV": 4.6}, "measured": ["The measured resistivity is 20.8 μΩ cm, at 293 K (quoted by Wikipedia).", "A measured resistivity includes scattering by defects, and in a magnet by spins.", "Measured: electron–phonon coupling constant 1.55 (approximate).", "Measured: electron–phonon coupling constant 1.5.", "Measured: electron–phonon coupling constant 1.12 (by McMillan's formula, inverted McMillan formula from Tc and the Debye temperature).", "Measured: plasma energy 7.36 eV (Drude fit by eye to infrared optical constants).", "Measured: plasma energy 7.36 eV (from a Drude fit to permittivity).", "Measured: resistivity 20.65 μΩ cm (fcc, 293 K).", "Measured: resistivity 20 μΩ cm (288 K, pressed).", "Measured: resistivity 20.65 μΩ cm (293 K, 99+% purity)."], "ground_state": {"method": "r²SCAN", "program": "dft", "energy_above_hull_meV_per_atom": 0, "magnetic_order": "none"}, "notes_on_the_results": {"notes": ["In μΩ cm, the resistivity is 1207 times the transport coupling, λ_tr, over the square of the plasma energy in eV, times 1.00 for how fully 300 K excites the phonons, and times 0.92 for the rest: the current favours the states that scatter least, and the bands change within kT of the Fermi level. The rise with temperature and the value at 77 K are by Ziman's formula, which at 77 K lay 10 to 80% above the full Boltzmann equation in our tests.", "Its λ is over 1.3, and one so large is often overstated. In our test, three compounds with one got about two to four times the λ that measurements give. The resistivity rises with λ. Spin–orbit coupling is left out, which may matter with Pb."]}, "run_times": {"this_property": ["r²SCAN single point (1 atom, 7×7×7 k-mesh): 5 s on 4 vCPUs (Intel Xeon).", "r²SCAN relaxation, 2 runs (1 atom, 2 steps): 9 s (14×14×14 k-mesh) and 13 s (19×19×19 k-mesh) on 4 vCPUs (Intel Xeon).", "r²SCAN DFPT electron–phonon coupling with its ground state, Boltzmann resistivity and Eliashberg equations (1 atom, 12×12×12 k-mesh, 4×4×4 q-mesh, 34×34×34 fine k- and q-mesh): 2.7 min on 16 vCPUs (Intel Xeon).", "Together these used 45 vCPU-minutes."]}}